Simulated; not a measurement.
{"formula": "Y2V2O7", "space_group": "P-1", "property": "Bader charges", "method": {"name": "r²SCAN+U (U = 1 eV on V), with Bader's analysis of the density", "program": "our DFT code", "known_error": "In our tests on over 100 crystals, our DFT code's and VASP's mean charges of an element differed by 0.01 e in the median, and by about 0.3 e at most, in perchlorates, where our DFT code's match a calculation with all the electrons."}, "notes": ["Sites are numbered by element in the order of the structure's list, and are given only where an element's atoms differ by 0.05 e or more.", "A Bader charge is not an oxidation state: in a salt it's usually smaller, and in an alloy it also counts how the atoms share the space.", "Our own script averages the atoms' charges, and gives any maximum of the density on a bond between two like atoms of a non-metal or metalloid to those atoms.", "The remaining notes are on the crystal's structure and ground state.", "In our tests on oxides, the gap in r²SCAN with a U missed measured ones by 0.5 eV on average, and was about as often too wide as too narrow.", "r²SCAN+U can choose the wrong magnetic order, or give one to a crystal that really has none.", "With a U, an order of the d orbitals can distort a crystal far more than it really does."], "caution": "The crystal's structure or ground state is in some doubt; see the notes after the results.", "values": {"mean_charges_e": {"Y": 2.27, "V": 2.13, "O": -1.26}, "charges_of_unlike_sites_e": {"V1": 1.98, "V2": 2.27, "O1": -1.35, "O2": -1.32, "O3": -1.25, "O4": -1.23, "O5": -1.23, "O6": -1.34, "O7": -1.06}, "mean_basin_volumes_Å3": {"Y": 13.2, "V": 8.1, "O": 16.7}}, "structure": {"cell": {"a": 5.787, "b": 7.261, "c": 8.158, "alpha": 82.98, "beta": 81.17, "gamma": 71.27}, "sites": [["Y", "2i", 0.1805, 0.3525, 0.3456], ["Y", "2i", 0.2016, 0.8407, 0.8437], ["V", "2i", 0.2325, 0.8354, 0.4417], ["V", "2i", 0.2865, 0.3072, 0.8994], ["O", "2i", 0.0521, 0.0851, 0.3514], ["O", "2i", 0.0947, 0.6436, 0.4252], ["O", "2i", 0.1118, 0.1436, 0.9347], ["O", "2i", 0.1259, 0.5468, 0.835], ["O", "2i", 0.4163, 0.3035, 0.08], ["O", "2i", 0.4439, 0.7974, 0.6032], ["O", "2i", 0.483, 0.7788, 0.2488]], "relaxed_in": "r²SCAN+U (U = 1 eV on V)", "starting_structure": "a calculated one from the Materials Project"}, "ground_state": {"method": "r²SCAN+U", "program": "our DFT code", "energy_above_hull_meV_per_atom": 79, "magnetic_order": "ferromagnetic", "kind_of_order_is_decided_in_this_method": false}, "notes_on_the_results": {"notes": ["The remaining notes are on the crystal's structure and ground state.", "The crystal's relaxation began in space group C2/m with 11 atoms in the primitive cell, and didn't keep that symmetry.", "Another structure of this formula, one from the Materials Project in space group Fd-3m, lies 39 meV per atom below the crystal.", "The magnetic order is undecided, since an order that lay near or below parallel spins in rougher runs has no final run on this structure."]}, "run_times": {"this_property": ["Our DFT code, r²SCAN+U single point with Bader charges (44 atoms, 72 k-points, spin-polarised): 4.3 min on 16 vCPUs (AMD EPYC)."]}}